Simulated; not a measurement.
{"formula": "FeRu4Zn2Ge", "space_group": "P4/mmm", "property": "Mössbauer parameters", "of": {"nucleus": "99Ru"}, "method": {"name": "r²SCAN", "program": "dft", "known_error": "In our tests its isomer shifts missed 11 measured ones by 0.06 mm/s on average, of a range of 1.9."}, "notes": ["The parameters are for atoms at rest. Velocities are for the γ ray of 89.4 keV. The coupling is eQVzz, for the excited level's tabulated quadrupole moment Q of +231 mb (Stone, IAEA, INDC(NDS)-0833, 2021).", "The hyperfine field rests on the calculated magnetic order, leaves out its orbital and dipolar parts, which can be as large, and isn't given as a value. In our tests on two oxides, with parallel spins, it was 0.9 and 2.9 times the measured one.", "The isomer shift is against Ru metal, from the density at the nucleus by a straight line that is fitted to the measured shifts of 11 sites. Four of those are complex ions, which we calculated in salts of our own choice. We haven't compared this nucleus's calculated couplings with measured ones.", "The gradients are those of the magnetic state, whose order, uneven filling of the orbitals or slight distortion can give a site a gradient or an asymmetry that the structure's symmetry forbids.", "A range runs over a site's atoms, which the magnetic state makes differ.", "The remaining notes are on the crystal's structure and ground state.", "r²SCAN puts the magnetic metals Cr, Fe and Co too low in energy beside many of their compounds, so one that has been made can seem unstable, most of all where that element is among its competing phases.", "r²SCAN can give a metal moments that are too large, or that the real one lacks, and can choose the wrong order."], "structure": {"cell": {"a": 4.203, "c": 5.962}, "sites": [["Fe", "1a", 0, 0, 0], ["Ru", "4i", 0, 0.5, 0.2514], ["Zn", "1b", 0, 0, 0.5], ["Zn", "1c", 0.5, 0.5, 0], ["Ge", "1d", 0.5, 0.5, 0.5]], "relaxed_in": "r²SCAN", "starting_structure": "a calculated one from the Open Quantum Materials Database"}, "values": {"sites": {"Ru": {"isomer_shift_mm_per_s": -0.45, "quadrupole_coupling_mm_per_s": 0.12, "Vzz_1e21_V_per_m2": {"from": 1.41, "to": 1.58}, "asymmetry": {"from": 0.12, "to": 0.33}, "Vzz_axis": "at right angles to c", "contact_hyperfine_field_T": null}}}, "ground_state": {"method": "r²SCAN", "program": "dft", "energy_above_hull_meV_per_atom": 101, "magnetic_order": "antiferromagnetic"}, "notes_on_the_results": {"notes": ["At Ru the calculation gives a contact hyperfine field of size 0.0 to 10.4 T.", "By Löwdin's projections, Ru's d orbitals hold 7.63 electrons, and dxy + dx²−y² − (dxz + dyz)/2 − dz² is +0.06, with z along the axis of Vzz. These counts move charge from anions to cations, so they compare only between sites with like neighbours, and to about 0.03 electron. A positive imbalance makes Vzz more positive, but uneven p orbitals, which aren't counted, often outweigh it."]}, "run_times": {"this_property": ["r²SCAN single point with electric field gradients, 2 runs (16 atoms, spin-polarised): 32 s (432 k-points) and 64 s (960 k-points) on 16 vCPUs (AMD EPYC).", "r²SCAN single point (16 atoms, 432 k-points, spin-polarised): 47 s on 16 vCPUs (AMD EPYC).", "Together these used 38 vCPU-minutes."]}}